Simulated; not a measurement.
{"material": "amorphous Sb₂₅Si₂₀Ge₁₃Se₄₂", "nominal_atomic_percent": {"Ge": 13.0, "Sb": 25.0, "Se": 42.0, "Si": 20.0}, "how_its_cells_were_made": "A learned potential (a NEP) cooled 6 melts of about 100 atoms (starting temperature 1200 K) at 0.7 K/ps, under 0.3 GPa, and another, PET-MAD, annealed them. VASP, in r²SCAN+rVV10 without spin, then relaxed each glass's atoms and volume at 0 K. The melts were cooled under a load, which was chosen to bring six trial glasses near their measured densities. So fast a quench leaves more disorder than a real glass has, and the composition may really crystallise or unmix.", "cell": "Number 2 of 6. One cell's values scatter about the glass's.", "atoms_in_the_cell": {"Ge": 13, "Sb": 26, "Se": 43, "Si": 20}, "structure": {"method": "A learned potential's quench, last relaxed in r²SCAN+rVV10 by our DFT code.", "cubic_cell_side_angstrom": 14.483, "positions_angstrom": {"Ge": [[11.24, 8.0, 13.97], [13.4, 11.13, 6.1], [7.9, 2.09, 12.56], [4.59, 9.98, 9.43], [8.86, 2.98, 3.77], [13.3, 12.9, 1.35], [9.65, 2.85, 9.27], [2.62, 9.15, 4.69], [8.25, 11.22, 3.84], [11.71, 10.66, 4.26], [1.23, 11.42, 8.94], [6.09, 10.45, 2.97], [0.73, 12.31, 12.27]], "Sb": [[2.65, 13.02, 10.52], [5.39, 4.08, 8.13], [6.82, 1.79, 6.91], [13.13, 13.61, 11.17], [12.79, 10.14, 14.39], [1.3, 12.35, 6.47], [9.49, 9.72, 5.64], [9.4, 7.29, 4.17], [9.35, 8.43, 1.46], [0.64, 10.68, 3.35], [7.6, 13.3, 5.41], [4.77, 14.27, 7.8], [0.06, 0.34, 7.11], [6.69, 9.47, 13.15], [2.48, 11.82, 1.47], [0.07, 8.55, 1.62], [4.11, 11.45, 4.45], [9.99, 11.28, 1.78], [5.74, 11.45, 0.52], [5.73, 11.67, 6.81], [6.17, 2.76, 4.26], [0.46, 9.64, 12.54], [5.83, 14.45, 3.44], [8.21, 12.83, 0.1], [6.9, 7.27, 0.49], [0.81, 0.65, 9.92]], "Se": [[12.0, 12.22, 7.8], [6.45, 12.46, 11.25], [0.27, 4.07, 8.16], [5.76, 3.54, 0.7], [12.97, 2.84, 5.0], [10.16, 11.79, 12.02], [14.11, 9.02, 7.03], [10.61, 0.07, 5.15], [5.22, 5.76, 12.46], [8.43, 4.42, 12.72], [2.27, 9.28, 8.95], [12.89, 6.33, 13.61], [12.61, 9.5, 10.31], [5.38, 7.58, 9.09], [13.83, 4.38, 2.22], [8.77, 10.0, 9.37], [2.16, 6.29, 10.91], [2.1, 5.65, 0.16], [11.63, 14.27, 14.46], [13.67, 0.35, 2.87], [3.57, 7.66, 2.87], [8.73, 13.79, 9.01], [9.54, 3.68, 5.98], [6.8, 6.83, 4.35], [11.58, 1.59, 8.32], [3.66, 4.87, 6.3], [0.55, 6.02, 5.01], [3.08, 2.8, 12.45], [9.81, 4.41, 2.02], [9.79, 7.93, 12.07], [4.92, 0.31, 14.24], [2.03, 1.6, 5.85], [1.01, 13.44, 14.39], [2.18, 2.23, 1.53], [11.2, 4.69, 10.11], [4.23, 9.34, 12.02], [2.19, 9.54, 0.09], [12.41, 8.33, 3.68], [11.96, 6.09, 6.77], [10.1, 1.53, 11.63], [6.31, 1.79, 10.75], [14.12, 3.04, 13.15], [3.4, 2.77, 9.17]], "Si": [[3.04, 5.08, 12.64], [11.82, 1.14, 1.8], [0.77, 3.79, 0.54], [6.85, 1.52, 0.26], [13.65, 4.65, 6.24], [10.54, 3.81, 12.03], [13.37, 7.47, 5.61], [6.57, 14.22, 9.74], [4.27, 7.24, 10.99], [12.17, 4.15, 13.68], [11.84, 3.46, 1.39], [10.43, 9.8, 10.94], [9.88, 0.93, 3.11], [3.9, 2.34, 0.04], [7.92, 0.16, 1.93], [8.52, 12.01, 10.41], [5.78, 8.11, 2.75], [11.15, 2.08, 6.18], [13.31, 11.61, 9.54], [2.28, 3.35, 7.27]]}}, "density": {"method": "The volume that VASP's r²SCAN+rVV10 gave after the learned potential's quench.", "known_error": "It was about 4% under the measured density in 32 chalcogenide glasses and films.", "g_per_cm3": 4.41}, "thermal_conductivity": {"method": "Calculated by the harmonic theory of Allen and Feldman, in r²SCAN+rVV10 without spin, by our plane-wave PAW DFT code. That relaxed the cell's atoms again at its volume, to 0.003 eV/Å, and found its force constants by perturbation theory, at 300 eV and Γ. They were interpolated to 4×4×4 wavevectors, with the long-ranged forces of the Born charges. A mode's diffusivity sums its couplings to the others by the heat flux, and we gave that sum's delta function a Gaussian's standard deviation of 0.46 meV, which is four spacings of the lower half of the modes. The modes have Bose–Einstein statistics, and the structure is frozen at every temperature. Anharmonicity, the long free paths of sound waves, any electrons' heat and a film's interfaces are left out.", "known_error": "It usually reads low, and it failed its check on changes. For about 35 chalcogenide glasses and films at room temperature, it gave a median of about 0.75 of the measured value, and 0.6 to 1.15 for eight in ten. Most bulk selenides read about 0.7, as did Ge₂Sb₂Te₅, the best-measured film, while one laboratory's films and two Te-rich glasses mostly read high. It followed the changes among bulk Ge–Ga–Se glasses, but among like tellurides it did worse than assuming none. Other temperatures are unchecked, and many such glasses soften or crystallise below 600 K.", "at_300_k_w_per_m_k": 0.139, "along_x_y_and_z_at_300_k_w_per_m_k": [0.157, 0.117, 0.144], "by_temperature_w_per_m_k": {"100 K": 0.125, "150 K": 0.133, "200 K": 0.136, "250 K": 0.138, "300 K": 0.139, "400 K": 0.14, "500 K": 0.141, "600 K": 0.141}}, "dielectric_response": {"method": "Perturbation theory in r²SCAN+rVV10 by our DFT code, on one shifted k-point, with the ions' part from the harmonic modes at Γ. One soft mode can dominate that part in a cell.", "known_error": "These weren't checked against measurements, and defect levels in a quenched cell's gap can inflate them. In 99 chalcogenide cells the electronic constant was a median 6% above that of a method in VASP, and the static one 9%.", "electronic_dielectric_constant": 9.65, "static_dielectric_constant": 12.8, "mean_born_charges_e": {"Ge": 1.43, "Sb": 0.41, "Se": -1.59, "Si": 1.95}}, "run_times": ["r²SCAN+rVV10 relaxation, perturbation theory with a field and Allen–Feldman sums in our DFT code (102 atoms): 1,020 s on 16 vCPUs (AMD EPYC)."]}